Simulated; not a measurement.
{"formula": "Fe2Rh4Pt3", "space_group": "P-1", "property": "electric field gradients and quadrupole couplings", "method": {"name": "r²SCAN", "program": "dft", "known_error": "These runs use the DFT code's usual PAW data, as the ground state did."}, "notes": ["The gradients are for atoms at rest. Vzz is the tensor's principal value of largest size. A site's number counts its element's sites in the structure's order.", "Spin–orbit coupling is left out, which can move the gradients at and beside Pt. In our tests it moved some heavy elements' by next to nothing, and Bi's in Bi₂Se₃ by over half.", "The gradients are those of the magnetic state, whose order, uneven filling of the orbitals or slight distortion can give a site a gradient or an asymmetry that the structure's symmetry forbids. Where it makes a site's atoms differ, the largest is given.", "The remaining notes are on the crystal's structure and ground state.", "r²SCAN puts the magnetic metals Cr, Fe and Co too low in energy beside many of their compounds, so one that has been made can seem unstable, most of all where that element is among its competing phases.", "r²SCAN can give a metal moments that are too large, or that the real one lacks, and can choose the wrong order."], "caution": "Some of these results are doubtful; see the notes after them.", "values": {"sites": {"Fe": {"Vzz_1e21_V_per_m2": 1.17, "asymmetry": 0.35}, "Rh1": {"Vzz_1e21_V_per_m2": 2.07, "asymmetry": 0.72}, "Rh2": {"Vzz_1e21_V_per_m2": 3.87, "asymmetry": 0.41}, "Pt1": {"Vzz_1e21_V_per_m2": -5.63, "asymmetry": 0.56, "Vzz_axis": "at 85° to its shortest bond (to Fe)"}, "Pt2": {"Vzz_1e21_V_per_m2": -3.07, "asymmetry": 0.74, "Vzz_axis": "at 40° to its shortest bond (to Pt)"}}}, "structure": {"cell": {"a": 4.67, "b": 4.708, "c": 6.606, "alpha": 89.48, "beta": 89.15, "gamma": 60.57}, "sites": [["Fe", "2i", 0.3263, 1.0004, 0.3301], ["Rh", "2i", 0.3378, 0.3313, 1.0002], ["Rh", "2i", 0.3461, 0.6703, 0.6621], ["Pt", "1a", 0, 0, 0], ["Pt", "2i", 0.012, 0.3255, 0.6616]], "relaxed_in": "r²SCAN", "starting_structure": "a calculated one from the Alexandria database"}, "ground_state": {"method": "r²SCAN", "program": "dft", "energy_above_hull_meV_per_atom": 77, "magnetic_order": "antiferromagnetic"}, "notes_on_the_results": {"notes": ["By Löwdin's projections in the DFT code, Pt1's d orbitals hold 8.90 electrons, and dxy + dx²−y² − (dxz + dyz)/2 − dz² is +0.03, with z along the axis of Vzz; Pt2's d orbitals hold 8.96 electrons, and dxy + dx²−y² − (dxz + dyz)/2 − dz² is +0.02, with z along the axis of Vzz. These counts move charge from anions to cations, so they compare only between sites with like neighbours, and to about 0.03 electron. A positive imbalance makes Vzz more positive, but uneven p orbitals, which aren't counted, often outweigh it.", "The gradient at Pt1 and Pt2 is what is left of large parts that cancel.", "At Fe, Rh1 and Rh2, a coarser mesh of k-points may change the gradient by up to a quarter, or by 0.04 × 10²¹ V/m² where it is small.", "We haven't compared a gradient at Pt1 and Pt2 with measurement, so the known error doesn't cover it."]}, "run_times": {"this_property": ["r²SCAN single point with electric field gradients (18 atoms, 784 k-points, spin-polarised): 98 s on 60 vCPUs (Intel Xeon).", "r²SCAN single point with electric field gradients on a coarser k-mesh as a check (18 atoms, 396 k-points, spin-polarised): 7.0 min on 16 vCPUs (Intel Xeon).", "r²SCAN single point (18 atoms, 396 k-points, spin-polarised): 2.5 min on 16 vCPUs (AMD EPYC).", "Together these used 4.2 vCPU-hours."]}}